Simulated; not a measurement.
{"formula": "Y5In3", "space_group": "P6_3/mcm", "property": "plasma frequency and Fermi velocity", "method": {"name": "r²SCAN", "program": "The DFT code and BoltzTraP2 26.3.1", "known_error": "In our tests on 28 metals, its plasma frequencies missed the measured ones by 13% in the median and were mostly too high, most of all in the magnets Fe and FeSn, at 1.7 and 2.6 times the measured."}, "notes": ["BoltzTraP2 interpolated the bands from 660 irreducible k-points. The sums over the Fermi surface are at 300 K, without spin–orbit coupling. The plasma frequency is Drude's, unscreened. All electrons are taken to have one mean free path λ, which isn't calculated. Correlations that make electrons heavier are left out."], "structure": {"cell": {"a": 9.057, "c": 6.628}, "sites": [["Y", "4d", "1/3", "2/3", 0], ["Y", "6g", 0.2401, 0, 0.25], ["In", "6g", 0.5996, 0, 0.25]], "relaxed_in": "r²SCAN", "starting_structure": "a calculated one from the Open Quantum Materials Database"}, "values": {"plasma_frequency_eV": 1.63, "rms_fermi_velocity_1e5_m_per_s": 1.53, "resistivity_times_mean_free_path_1e-16_ohm_m2": 33.1, "lowest_plasma_frequency_eV": 1.62, "highest_plasma_frequency_eV": 1.65, "resistivity_times_mean_free_path_along_best_axis_1e-16_ohm_m2": 30.6, "resistivity_times_mean_free_path_along_worst_axis_1e-16_ohm_m2": 34.5}, "ground_state": {"method": "r²SCAN", "program": "dft", "energy_above_hull_meV_per_atom": 21, "magnetic_order": "none"}, "notes_on_the_results": {"notes": ["The plasma frequency is 1.62 eV in the ab plane and 1.65 along c, with a root mean square of 1.63.", "The resistivity times λ is 34.5 × 10⁻¹⁶ Ω m² in the ab plane and 30.6 along c, with a harmonic mean of 33.1.", "The remaining notes are on the crystal's structure and ground state.", "Another structure of this formula, one built by analogy in space group I4/mcm, lies 18 meV per atom below the crystal."]}, "run_times": {"this_property": ["r²SCAN single point with band energies, 9 runs (16 atoms, 150 k-points): from 9 s (bands at 20 k-points) to 60 s (bands at 660 k-points) on 16 vCPUs (AMD EPYC), summing to 4.6 min.", "BoltzTraP2, band interpolation and Boltzmann transport, 5 runs (16 atoms): from 3 s (13 bands, 20 irreducible k-points) to 10 s (14 bands, 660 irreducible k-points) on 4 vCPUs (Intel Xeon), summing to 25 s.", "Together these used 76 vCPU-minutes."]}}